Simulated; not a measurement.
{"formula": "CsSmSnS3", "space_group": "P2_1/m", "property": "refractive index and optical absorption", "method": {"name": "r²SCAN+rVV10 by independent particles, moved to HSE06's gap, without excitons, local fields, phonons or spin–orbit coupling", "program": "our DFT code", "known_error": "We have no test with 4f electrons held in the core, and in our tests on 54 other crystals with direct gaps over 1.2 eV, it missed the refractive index measured below the gap by 3% on average."}, "notes": ["The 4f electrons of Sm are held in the core, so every transition from or to them is missing, and the real crystal can absorb light below these onsets.", "The onsets share the error of HSE06's gap. In our tests on six semiconductors with 4f electrons in the core, HSE06's gap was narrower than the measured one, mostly an edge of absorption, by 0.35 eV on average and by up to 0.6.", "The remaining notes are on the crystal's structure and ground state.", "Sm is calculated as trivalent, with its 4f electrons held in the core, so their moment and levels are left out. Its PAW file is pslibrary's, regenerated with an added f projector that was set by agreement with VASP.", "Sm's empty 4f level may really lie below the conduction band, and narrow the gap.", "The gap in r²SCAN+rVV10 is typically 20 to 30% too narrow, by our tests.", "The ground state's values with spin–orbit coupling are our DFT code's without it, plus the changes that VASP finds in r²SCAN, since our DFT code can't add it with our PAW files that hold 4f electrons in the core."], "caution": "Some of these results are doubtful; see the notes after them.", "values": {"refractive_index_at_long_wavelengths": 2.41, "electronic_permittivity": 5.83, "refractive_index_at_589_nm": 2.62, "refractive_index_at_589_nm_by_polarisation": {"at 5° from a": 2.41, "nearly perpendicular to the ab plane": 2.39, "along b": 3.06}, "birefringence_at_long_wavelengths": 0.344, "birefringence_at_589_nm": 0.664, "abbe_number": null, "onset_of_direct_absorption_at_1_per_μm_eV": 1.85, "onset_above_band_gap_eV": 0.09, "onset_of_direct_absorption_at_10_per_μm_eV": 2.67, "direct_absorption_at_589_nm_per_μm": 5.3, "efficiency_of_an_ideal_solar_cell_0.5_μm_thick_by_direct_absorption_percent": 23.9}, "structure": {"cell": {"a": 8.832, "b": 4.077, "c": 11.399, "beta": 109.64}, "sites": [["Cs", "2e", 0.2286, 0.25, 0.2637], ["Sm", "2e", 0.638, 0.25, 0.1488], ["Sn", "2e", 0.1464, 0.25, 0.5634], ["S", "2e", 0.1244, 0.25, 0.7775], ["S", "2e", 0.589, 0.25, 0.898], ["S", "2e", 0.6548, 0.25, 0.4037]], "relaxed_in": "r²SCAN+rVV10", "starting_structure": "a calculated one from the Alexandria database"}, "ground_state": {"method": "r²SCAN+rVV10", "program": "our DFT code", "energy_above_hull_meV_per_atom": 25, "magnetic_order_without_4f_moments": "none"}, "notes_on_the_results": {"notes": ["Every transition is moved up by 0.32 eV, which makes the least direct gap 1.83 eV, as in HSE06. The band gap in HSE06 is 1.76 eV, and without phonons nothing is absorbed between the two.", "The transition across r²SCAN+rVV10's least direct gap, at Γ, is weak: its Kane energy 2|p|²/m is 0.64 eV, as a mean over polarisations. The first transition at that point whose mean Kane energy is 1 eV or more lies 1.47 eV higher.", "Some polarisation reaches 1 per μm at 1.83 eV, and at 2.93 eV all of them do, a spread of 1.10 eV. The first polarisation lies at 35° from a and the last at 9° from c, 83° apart.", "Up to 9 eV, the mean ε₂, smoothed by 0.1 eV, has peaks of 1.1 at 2.1 eV, 5.5 at 2.8 eV, 6.9 at 4.4 eV and 7.0 at 6.7 eV.", "Light of 589 nm lies above the direct gap, so the index there is the real part of a complex one, which we haven't tested and which can change fast with the wavelength. The mean index rises by 0.2064 from 656 to 486 nm, for an Abbe number of 7.8, which doesn't count, since the crystal absorbs at or near those wavelengths.", "Sunlight (AM1.5G) offers 20.6 mA/cm² above the band gap of 1.76 eV, of which a film 500 nm thick on a mirror, with no reflection at its front, absorbs 17.7 by direct transitions. With only the radiative loss of a perfect absorber with that gap, a film's efficiency would be 23.9%."]}, "run_times": {"this_property": ["Our DFT code, HSE06 single point with band energies (12 atoms, 48 k-points, bands at 3 k-points): 2.2 min on 32 vCPUs (Intel Xeon).", "Our DFT code, r²SCAN+rVV10 single point with independent-particle optics (12 atoms, 48 k-points, 24-point k-mesh for the optics, 129 bands, k·p interpolation between the k-points): 1.7 min on 4 vCPUs (Intel Xeon).", "Our DFT code, r²SCAN+rVV10 single point with independent-particle optics (12 atoms, 48 k-points, 1 k-point for the optics, 34 empty bands): 50 s on 4 vCPUs (Intel Xeon).", "Together these used 81 vCPU-minutes."]}}